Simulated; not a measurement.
{"formula": "K3Mo2Br9", "space_group": "P6_3/m", "property": "lattice thermal conductivity", "of": {"temperature_K": 600}, "method": {"name": "the phonons' Boltzmann equation by relaxation times, with three-phonon and isotope scattering but none by spins, and wave-like tunnelling between branches, on forces from r²SCAN+U+rVV10", "program": "The DFT code and phono3py 4.13, with our own scripts for the force constants", "known_error": "In our tests near 300 K, some in PBEsol, crystals that were too anharmonic for this method or had imaginary modes came out at 0.3 to 4 times the measured value."}, "notes": ["An element's sites are numbered in the order in which the structure lists them.", "Wavevectors q are in the reciprocal axes of the conventional cell.", "The remaining notes are on the crystal's structure and ground state.", "r²SCAN+U+rVV10 can choose the wrong magnetic order, or give one to a crystal that really has none."], "caution": "Some of these results are doubtful; see the notes after them.", "values": {"conductivity_W_per_m_K": null}, "structure": {"cell": {"a": 7.373, "c": 18.609}, "sites": [["K", "2a", 0, 0, 0.25], ["K", "4f", "1/3", "2/3", 0.0567], ["Mo", "4f", "1/3", "2/3", 0.6623], ["Br", "6h", -0.0044, 0.4497, 0.25], ["Br", "12i", 0.1146, 0.3366, 0.5868]], "relaxed_in": "r²SCAN+U+rVV10 (U = 2.7 eV on Mo)", "starting_structure": "a measured one from the Crystallography Open Database"}, "ground_state": {"method": "r²SCAN+U+rVV10", "program": "dft", "energy_above_hull_meV_per_atom": 0, "magnetic_order": "antiferromagnetic"}, "notes_on_the_results": {"notes": ["The conductivity isn't settled, since the fitted force constants give imaginary phonons, among them one of 4i cm⁻¹ at q = (1/6, 0, 0) (in the Brillouin zone of P6_3/m), moving the atoms mostly along c, with 70% of its kinetic energy on Br (50% on Br2 and 21% on Br1), 16% on Mo and 13% on K, which may be the fit's error or a real instability.", "With the imaginary modes simply left out, phono3py gives 0.23 W/(m K) at 600 K, as a mean over directions, with principal values from 0.22 to 0.23. That is by relaxation times and tunnelling, and without four-phonon scattering. It may be far off, and counts as no value. In our test in DFT, five real crystals with modes of up to 110i cm⁻¹ came out at 0.3 to 1.9 times their measured conductivities.", "The forces are those of the antiferromagnetic state that was calculated, at 0 K. Its spins then have less symmetry than the crystal, so the fit averages the force constants over their domains, and misses the harmonic forces by 0.4%. Heat that the spins carry is left out, and so is their scattering of phonons. That scattering would lower the lattice's part, above all where the spins are disordered. In our test at 300 K, MnF₂, MnO and MnTe, and NiO and Fe₂O₃ with a U, came out at 0.7 to 1.4 times their measured conductivities, but Cr₂O₃ at 3.4 times.", "Its harmonic spectrum, by frozen waves, leaves it unsettled whether any mode is imaginary. The lowest came out at 4i cm⁻¹ at q = (1/5, 0, 0).", "The remaining notes are on the crystal's structure and ground state.", "A U works against bonds between atoms of Mo or W, and favours moments in their place. In this crystal, atoms of Mo or W have moments, and their polyhedra share edges or faces. Not all such neighbours really bond. But if these do, their moments, their couplings and the gap may be false, and a form with shorter bonds may be more stable.", "The gap in r²SCAN+U+rVV10 may be too narrow, but a U on Mo or W can also open a gap in a crystal that is really a metal."]}, "run_times": {"this_property": ["Drawing of randomly displaced supercells: 3 s on 4 vCPUs (AMD EPYC).", "r²SCAN+U+rVV10 single point, 30 runs (spin-polarised): from 55 s (168 atoms, 1 k-point) to 4.8 min (280 atoms, 2 k-points) on 16 vCPUs, summing to 75 min.", "PBEsol+U single point, 2 runs (56 atoms, spin-polarised): 14 s (6 k-points) and 52 s (24 k-points) on 16 vCPUs (AMD EPYC).", "PBEsol+U relaxation (56 atoms, 6 k-points, spin-polarised, 6 steps): 30 s on 16 vCPUs (Intel Xeon).", "PBEsol+U single point with band energies, 2 runs (56 atoms, 24 k-points, spin-polarised): 85 s (bands at 34 k-points) and 91 s (bands at 38 k-points) on 16 vCPUs (Intel Xeon).", "PBEsol+U DFPT permittivity and Born charges with their ground state (56 atoms, 12 k-points, further k-points of its own for the field's response, spin-polarised): 3.8 min on 16 vCPUs (AMD EPYC).", "phono3py, harmonic phonons, after a fit of force constants to given forces (28 atoms, 243 q-points): 1.7 min on 16 vCPUs (AMD EPYC).", "phono3py, phonon Boltzmann transport by relaxation times with three-phonon scattering, after a fit of force constants to given forces (28 atoms, 243 q-points): 3.9 min on 16 vCPUs (AMD EPYC).", "Together these used 24 vCPU-hours."]}}